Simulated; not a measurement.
{"formula": "SrCr2O4", "space_group": "P2_1/m", "property": "Bader charges", "method": {"name": "r²SCAN+U (U = 1 eV on Cr), with Bader's analysis of the density", "program": "our DFT code", "known_error": "In our tests on over 100 crystals, our DFT code's and VASP's mean charges of an element differed by 0.01 e in the median, and by about 0.3 e at most, in perchlorates, where our DFT code's match a calculation with all the electrons."}, "notes": ["Sites are numbered by element in the order of the structure's list, and are given only where an element's atoms differ by 0.05 e or more.", "A Bader charge is not an oxidation state: in a salt it's usually smaller, and in an alloy it also counts how the atoms share the space.", "Our own script averages the atoms' charges, and gives any maximum of the density on a bond between two like atoms of a non-metal or metalloid to those atoms.", "The remaining notes are on the crystal's structure and ground state.", "In our tests on oxides, the gap in r²SCAN with a U missed measured ones by 0.5 eV on average, and was about as often too wide as too narrow.", "r²SCAN+U can choose the wrong magnetic order, or give one to a crystal that really has none."], "values": {"mean_charges_e": {"Sr": 1.59, "Cr": 1.84, "O": -1.32}, "charges_of_unlike_sites_e": {"O1": -1.36, "O2": -1.29, "O3": -1.36, "O4": -1.26}, "mean_basin_volumes_Å3": {"Sr": 16.9, "Cr": 7.7, "O": 13.0}}, "structure": {"cell": {"a": 5.809, "b": 3.977, "c": 7.446, "beta": 101.38}, "sites": [["Sr", "2e", 0.2305, 0.25, 0.4267], ["Cr", "2e", 0.348, 0.25, 0.8765], ["Cr", "2e", 0.8457, 0.25, 0.8898], ["O", "2e", 0.0414, 0.25, 0.6984], ["O", "2e", 0.1478, 0.25, 0.0731], ["O", "2e", 0.5585, 0.25, 0.6967], ["O", "2e", 0.6421, 0.25, 0.074]], "relaxed_in": "r²SCAN+U (U = 1 eV on Cr)", "starting_structure": "a calculated one from the Open Quantum Materials Database"}, "ground_state": {"method": "r²SCAN+U", "program": "our DFT code", "energy_above_hull_meV_per_atom": 12, "magnetic_order": "antiferromagnetic"}, "notes_on_the_results": {"notes": ["The remaining notes are on the crystal's structure and ground state.", "The crystal lies 12 meV per atom above another structure of this formula, a measured one (COD 2002205) in space group Pmmn."]}, "run_times": {"this_property": ["Our DFT code, r²SCAN+U single point with Bader charges (14 atoms, 240 k-points, spin-polarised): 42 s on 16 vCPUs (AMD EPYC)."]}}